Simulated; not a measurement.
{"formula": "Nb3Pd", "space_group": "Cmmm", "property": "orbital make-up of the electronic states", "method": {"name": "r²SCAN, with Löwdin's projections of the states", "program": "our DFT code", "known_error": "In our tests on 61 crystals, our DFT code and VASP agreed within 0.05 eV on a centre and 1 point on a share nine times in ten, but another choice of orbitals often changes a share by 10 to 60% of itself, and typically moves a centre by 0.1 eV, or by 0.3 for an early metal's d and 0.7 for a metal's p."}, "notes": ["Our DFT code projects the states on free atoms' orbitals, made orthogonal by Löwdin's method, and our own script averages over energy, so counts and shares are approximate.", "A shell's centre is the mean energy of the middle 80% of its filled states, over all its element's atoms, and its marks are the means around their 10% and 90% points. Its count includes its share of the bonds, so a formally empty shell has one too.", "Energies are from the Fermi level, and states are counted down to −12 eV, or −17 for Nb 4d. A shell may have gaps between its marks, so its centre is a mean and needn't be a level. Weight in a distant band can pull a mark far out, and the centre too.", "Densities of states are of both spins, and are converged to about 5%, except beside narrow peaks and in dips. Those at the Fermi level are averaged over about 0.1 eV, so beside a steep edge they take in its tail.", "The rest of the states lies in shells that aren't named, such as most elements' outer s, or in no orbital, as between the atoms. Most metals' empty p shells aren't projected on, so their neighbours' counts and shares take in part of that weight."], "values": {"filled_shells": {"Nb 4d": {"electrons_per_atom": 4.2, "centre_eV": -1.81, "lower_mark_eV": -3.9, "upper_mark_eV": -0.4}, "Pd 4d": {"electrons_per_atom": 9.2, "centre_eV": -3.44, "lower_mark_eV": -4.8, "upper_mark_eV": -1.4}}, "states_at_the_fermi_level_per_eV_per_atom": 0.8, "mean_states_per_eV_per_atom_in_ranges_from_the_fermi_level": {"−1.5 to 0 eV": 1.21, "−0.3 to 0 eV": 0.96, "0 to 0.3 eV": 0.7, "0 to 1.5 eV": 0.66}, "shares_at_the_fermi_level_percent": {"Nb 4d": 76, "Pd 4d": 8, "the rest": 16}, "states_at_the_fermi_level_per_eV_per_atom_of_its_element": {"Nb 4d": 0.81, "Pd 4d": 0.26}}, "structure": {"cell": {"a": 3.423, "b": 4.411, "c": 9.057}, "sites": [["Nb", "2a", 0, 0, 0], ["Nb", "4l", 0, 0.5, 0.2601], ["Pd", "2d", 0, 0, 0.5]], "relaxed_in": "r²SCAN", "starting_structure": "a calculated one from the Materials Project"}, "ground_state": {"method": "r²SCAN", "program": "our DFT code", "energy_above_hull_meV_per_atom": 16, "magnetic_order": "none"}, "notes_on_the_results": {"notes": ["Within 1.5 eV of the Fermi level the density of states, per eV and atom and averaged over about 0.1 eV, is highest (1.40) at −1.20 eV. Within 1.5 eV of the Fermi level it is lowest (0.52) at +0.65 eV.", "The remaining notes are on the crystal's structure and ground state.", "An estimate puts this formula's other structure higher. It rests on a stored DFT result in VASP's r²SCAN, shifted by a fit to the scale of our DFT code's r²SCAN. Only the shift depends on a structure that a learned potential relaxed."]}, "run_times": {"this_property": ["Our DFT code, r²SCAN single point with density of states (4 atoms, 676 k-points, 4,608-point k-mesh for the density of states): 31 s on 4 vCPUs (AMD EPYC)."]}}